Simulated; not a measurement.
{"formula": "Ba2MgSe3", "space_group": "Pnma", "property": "lattice thermal conductivity", "of": {"temperature_K": 300}, "method": {"name": "the phonons' Boltzmann equation with three-phonon, four-phonon and isotope scattering, and wave-like tunnelling between branches, on forces from r²SCAN+rVV10", "program": "The DFT code, phono3py 4.13 and FourPhonon 1.3, with our own scripts for the force constants", "known_error": "In our test of r²SCAN near 300 K on 44 crystals that are bonded in three dimensions, it lay typically 13% above single crystals' measured values and 50% above polycrystals', and one in ten was off by a factor of 2."}, "notes": ["The crystal is taken as perfectly ordered, and any mixing of its elements on one kind of site, as in a solid solution, would usually lower the conductivity, and greatly if their masses differ widely.", "The conductivity is a mean over directions, for the perfect lattice as it is at 0 K, whether or not that survives to this temperature.", "The force constants were fitted to the forces in 58 randomly displaced supercells, with Born charges found by perturbation theory with r²SCAN.", "The strongest bonds set the cubic forces' share, which says little of a loosely held atom.", "The carriers' medians are weighted by the heat that each mode carries, and that of the free path needn't be the product of the other two. These medians follow whichever modes still carry the heat, so more scattering can raise them.", "The carriers' speed along a direction is only its part that way, and the figures that name no direction are of the mean.", "Branches are counted from the lowest at each wavevector.", "The phonons' mesh has 273 wavevectors, and a listed mode's share of the heat is that of all its equivalent wavevectors together. The modes nearest Γ also stand for the longer waves that the mesh misses, so their shares, and those of the lowest frequencies, depend on the mesh.", "Tunnelling between branches is in the conductivity, and is left out of the shares of the heat and of the medians.", "An element's sites are numbered in the order in which the structure lists them.", "Wavevectors q are in the reciprocal axes of the conventional cell.", "The remaining notes are on the crystal's structure and ground state.", "The gap in r²SCAN+rVV10 is typically 20 to 30% too narrow, by our tests."], "structure": {"cell": {"a": 9.201, "b": 4.477, "c": 17.824}, "sites": [["Ba", "4c", 0.08, 0.25, 0.2137], ["Ba", "4c", 0.2363, 0.25, 0.9563], ["Mg", "4c", 0.1247, 0.25, 0.6319], ["Se", "4c", 0.0066, 0.25, 0.4018], ["Se", "4c", 0.1822, 0.25, 0.7728], ["Se", "4c", 0.3762, 0.25, 0.5723]], "relaxed_in": "r²SCAN+rVV10", "starting_structure": "a calculated one from the Alexandria database"}, "values": {"conductivity_W_per_m_K": 1.8, "conductivity_by_axis_W_per_m_K": {"a": 1.6, "b": 2.5, "c": 1.2}, "isotopically_pure_conductivity_W_per_m_K": 1.9, "conductivity_in_100_nm_grains_W_per_m_K": 1.4, "conductivity_by_axis_within_one_100_nm_grain_W_per_m_K": {"a": 1.2, "b": 2.0, "c": 0.91}, "frequency_below_which_heat_is_carried_in_100_nm_grains_cm-1": {"50%": 48, "90%": 104}, "percent_of_heat_by_the_lowest_three_branches_in_100_nm_grains": 40, "lattice_thermal_diffusivity_mm2_per_s": 1.4, "isochoric_heat_capacity_MJ_per_m3_K": 1.3, "heat_carriers": {"median_free_path_nm": 21, "median_speed_km_per_s": 1.8, "median_lifetime_ps": 11, "percent_of_heat_capacity_that_carries_half_the_heat": 1.5}, "heat_carriers_along_the_best_direction": {"median_speed_km_per_s": 1.3, "median_lifetime_ps": 9.8, "percent_of_heat_capacity_that_carries_half_the_heat": 1.6}, "heat_carriers_along_the_worst_direction": {"median_speed_km_per_s": 1.5, "median_lifetime_ps": 15, "percent_of_heat_capacity_that_carries_half_the_heat": 0.32}, "frequency_below_which_heat_is_carried_cm-1": {"50%": 39, "90%": 95}, "percent_of_heat_by_frequency_cm-1": {"0 to 20": 15, "20 to 40": 36, "40 to 60": 21, "60 to 80": 13, "80 to 100": 7, "100 to 120": 5, "over 120": 4}, "percent_of_heat_by_branch": {"1": 19, "2": 15, "3": 15, "4": 5, "5": 11, "6": 3, "7 to 72": 32}, "modes_that_carry_the_most_heat": [{"branch": 3, "at": "q = (0, 1/13, 0)", "equivalent_wavevectors": 2, "frequency_cm-1": 22, "speed_km_per_s": 3.8, "lifetime_ps": 49, "percent_of_heat": 3.3}, {"branch": 5, "at": "q = (1/7, 1/13, 1/3)", "equivalent_wavevectors": 8, "frequency_cm-1": 38, "speed_km_per_s": 3.5, "lifetime_ps": 14, "percent_of_heat": 2.5}, {"branch": 3, "at": "q = (0, 0, 1/3)", "equivalent_wavevectors": 2, "frequency_cm-1": 23, "speed_km_per_s": 3.6, "lifetime_ps": 28, "percent_of_heat": 2.0}, {"branch": 5, "at": "q = (1/7, 0, 1/3)", "equivalent_wavevectors": 4, "frequency_cm-1": 30, "speed_km_per_s": 3.5, "lifetime_ps": 19, "percent_of_heat": 1.9}, {"branch": 3, "at": "q = (1/7, 0, 0)", "equivalent_wavevectors": 2, "frequency_cm-1": 18, "speed_km_per_s": 3.5, "lifetime_ps": 39, "percent_of_heat": 1.9}, {"branch": 5, "at": "q = (0, 1/13, 1/3)", "equivalent_wavevectors": 4, "frequency_cm-1": 32, "speed_km_per_s": 3.6, "lifetime_ps": 17, "percent_of_heat": 1.9}, {"branch": 3, "at": "q = (1/7, 1/13, 0)", "equivalent_wavevectors": 4, "frequency_cm-1": 31, "speed_km_per_s": 3.8, "lifetime_ps": 17, "percent_of_heat": 1.9}, {"branch": 1, "at": "q = (1/7, 1/13, 0)", "equivalent_wavevectors": 4, "frequency_cm-1": 15, "speed_km_per_s": 1.9, "lifetime_ps": 60, "percent_of_heat": 1.7}], "heat_capacity_weighted_anharmonic_linewidth_percent_of_frequency": 1.2, "cubic_forces_at_classical_thermal_displacements_percent_of_harmonic": 20, "four_phonon_percent_of_heat_carrying_phonons_scattering": 8, "tunnelling_percent_of_conductivity": 7}, "ground_state": {"method": "r²SCAN+rVV10", "program": "dft", "energy_above_hull_meV_per_atom": 0, "magnetic_order": "none"}, "notes_on_the_results": {"notes": ["The conductivity would be 10% higher without four-phonon scattering, and 1% lower in the relaxation-time approximation.", "Our own correction for the longest sound waves, which phono3py's mesh samples poorly, gives 11% of the conductivity.", "The grains' walls are taken to scatter every phonon. The conductivity in grains includes 0.14 W/(m K) of tunnelling, which was calculated again with the walls' scattering added to the modes' widths. The values by axis within one grain include tunnelling.", "Tunnelling isn't calculated again for the mean values without four-phonon scattering and with one isotope of each element, but is held at 0.13 W/(m K).", "By the fitted force constants, the lowest optical mode at Γ is 33 cm⁻¹, moving the atoms mostly along a, with 59% of its kinetic energy on Ba (47% on Ba1 and 12% on Ba2) and 38% on Se (27% on Se2); and the lowest mode of the waves that double the cell, at q = (0, 0, 1/2), is 20 cm⁻¹, moving the atoms mostly along a, with 53% of its kinetic energy on Ba (29% on Ba1 and 25% on Ba2) and 43% on Se (17% on Se2 and 14% on Se1). Under 40 cm⁻¹ the fit can be off by tens of cm⁻¹, and can hide a weak instability. A mode can be low because its atoms are heavy, so these shares needn't show which atom is held most loosely.", "A separate calculation of its harmonic spectrum, by frozen waves, found no imaginary mode at its own wavevectors."]}, "run_times": {"this_property": ["Drawing of randomly displaced supercells: 2 s on 4 vCPUs (Intel Xeon).", "r²SCAN+rVV10 single point, 62 runs: from 16 s (96 atoms, 2 k-points) to 2.1 min (120 atoms, 6 k-points) on 16 vCPUs, summing to 40 min.", "r²SCAN DFPT permittivity and Born charges with their ground state (24 atoms, 30 k-points, further k-points of its own for the field's response): 92 s on 16 vCPUs (Intel Xeon).", "phono3py and FourPhonon, phonon Boltzmann transport with three-phonon scattering and randomly sampled four-phonon processes, after a fit of force constants to given forces (24 atoms, 273 three-phonon q-points): 5.5 min on 16 vCPUs (AMD EPYC).", "Together these used 12 vCPU-hours."]}}